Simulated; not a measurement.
{"formula": "LiCoF6", "space_group": "P-1", "property": "band gap", "method": {"name": "HSE06, without phonons or spin–orbit coupling", "program": "dft", "known_error": "In our tests on 44 magnetic insulators of 3d metals, HSE06 missed the measured gap, mostly an edge of absorption, by 0.7 eV on average, and was usually too wide."}, "notes": ["Whether the gap is direct is judged in the zone of the magnetic cell, which is twice as large as the crystal's primitive cell and folds its bands.", "Excitations within a partly filled d shell can absorb light far below this gap.", "The remaining notes are on the crystal's structure and ground state.", "The crystal's structure is within 0.1 Å of space group R-3.", "r²SCAN+U can choose the wrong magnetic order, or give one to a crystal that really has none.", "With a U, an order of the d orbitals can distort a crystal far more than it really does."], "values": {"band_gap_eV": 2.79, "gap_type": "indirect", "least_direct_gap_eV": 2.86, "sizes_of_the_largest_moments_within_atomic_spheres_μB": {"Co": 1.65}}, "structure": {"cell": {"a": 4.826, "b": 4.832, "c": 5.165, "alpha": 90.43, "beta": 117.62, "gamma": 119.73}, "sites": [["Li", "1a", 0, 0, 0], ["Co", "1g", 0, 0.5, 0.5], ["F", "2i", 0.1269, 0.724, 0.2664], ["F", "2i", 0.1379, 0.8661, 0.7352], ["F", "2i", 0.4564, 0.5942, 0.7305]], "relaxed_in": "r²SCAN+U (U = 2.3 eV on Co)", "starting_structure": "a calculated one from the Open Quantum Materials Database"}, "ground_state": {"method": "r²SCAN+U", "program": "dft", "energy_above_hull_meV_per_atom": 23, "band_gap_eV": 1.2, "magnetic_order": "antiferromagnetic"}, "notes_on_the_results": {"notes": ["The remaining notes are on the crystal's structure and ground state.", "The crystal's relaxation began in space group R-3 with 8 atoms in the primitive cell, and didn't keep that symmetry."]}, "run_times": {"this_property": ["HSE06 single point with band energies (16 atoms, 48 k-points, bands at 6 k-points, spin-polarised): 43 s on 16 vCPUs (AMD EPYC)."]}}